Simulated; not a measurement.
{"formula": "Rb2FeF5", "space_group": "Pnma", "property": "a calculation that gave no result", "of": {"calculation": "magnetocrystalline anisotropy", "settings": {"functional": "r2SCAN", "self-consistent": false}}, "method": {"name": "magnetocrystalline anisotropy, for the crystal as relaxed in r²SCAN+U (U = 2.5 eV on Fe)", "program": "dft"}, "notes": ["The remaining notes are on the crystal's structure and ground state.", "In our tests on five chlorides and bromides, the gap in r²SCAN with a U was up to 1.5 eV too narrow. We have tested no fluoride, whose gap may be several eV too narrow.", "r²SCAN+U can choose the wrong magnetic order, or give one to a crystal that really has none."], "structure": {"cell": {"a": 7.529, "b": 5.816, "c": 12}, "sites": [["Rb", "4c", 0.0146, 0.25, 0.2231], ["Rb", "4c", 0.3452, 0.25, 0.9156], ["Fe", "4c", 0.336, 0.25, 0.564], ["F", "4a", 0, 0, 0], ["F", "4c", 0.2179, 0.25, 0.4207], ["F", "4c", 0.486, 0.25, 0.691], ["F", "8d", 0.1886, 0.0106, 0.6183]], "relaxed_in": "r²SCAN+U (U = 2.5 eV on Fe)", "starting_structure": "a measured one from the Crystallography Open Database"}, "ground_state": {"method": "r²SCAN+U", "program": "dft", "energy_above_hull_meV_per_atom": 0, "magnetic_order": "antiferromagnetic"}, "notes_on_the_results": {"notes": ["The anisotropy is not settled, since the spins' response to spin–orbit coupling comes out unstable. An unstable response may be the method's fault, or the calculated collinear order may be no minimum."]}, "run_times": {"this_calculation": ["r²SCAN single point with force-theorem magnetic anisotropy, stopped by an error, 3 runs (32 atoms, 16 k-points, spin-polarised): 2.8 to 4.0 min each on 16 vCPUs (AMD EPYC), summing to 9.7 min."]}}